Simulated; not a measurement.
{"property": "binding energies and charge levels of a defect pair", "host": "bulk 2H-MoS₂", "formula": "MoS2", "space_group": "P6_3/mmc", "defect": "F on a site of S next to Re on a site of Mo", "symbol": "F_S–Re_Mo", "method": "The defects' values and the gaps are calculated by DFT, and not measured. The main ones are the hybrid HSE06's, with r²SCAN's beside them where those were obtained. The program is the DFT code, a plane-wave PAW code, at 420 eV, with one mean-value k-point in each supercell. In every functional the cell is held at the measured lattice, and the host's sites and the distances between them are r²SCAN's. At each charge r²SCAN relaxed many starts in the small cell (sites, bonds made or broken, spins and random moves), and the best of those in the main cell. HSE06 then relaxed the best few at the charges that might be stable, with further starts where a carrier might settle on one atom. Charged cells have Kumagai and Oba's correction (Phys. Rev. B 89, 195205), by our own code, with the static permittivity. Band edges are the perfect crystal's in the same functional, a hybrid's from a coarse mesh plus r²SCAN's change to a fine one, and they aren't shifted to the measured gap. As a check of the size, r²SCAN's lowest structures were relaxed again in the large cell. There is no spin–orbit coupling, dispersion term or vibrational energy. Each run's spin is collinear and fixed. Open shells with no net spin were tried only on dangling bonds in a covalent crystal, or where some moments had turned over by themselves. Holes on separate anions were mostly tried only with parallel spins, so their net spin is undecided.", "known_error": "Against 60 measured levels of pairs, most of them in Si and none a deep one in an oxide, this method's HSE06 missed by 0.09 eV on average and by at most 0.42, so close levels or spins may be in the wrong order, and 14 of the 60 came out metastable or at or beyond a band's edge. Against 18 measured binding energies HSE06 missed by 0.21 eV on average and by at most 0.74, nearly always binding too strongly. Other functionals' values weren't checked against measurements. Levels in wide-gap oxides and nitrides are probably less sure, since they move with the share of exact exchange. The large cell moved about 95% of r²SCAN's levels and bindings by 0.09 eV or less, though it tends to move a layered host's further. Searching 61 defects again, with three times the random moves, found a lower state in HSE06 for 5 of them, by 0.2 to 0.5 eV, and at 7 of 183 stable charges.", "definitions": "The two parts are nearest neighbours of their kinds of site, and an interstitial lies beside its partner or on an atom beside it. A binding energy is the separate parts' energy less the pair's, so it's positive where they attract. At a fixed charge the parts share it in the cheapest way that their counted states allow, which may leave a hole (h⁺) or an electron (e⁻) to the crystal. At a given Fermi level each has its own stable charge, and electrons come and go at that level. A neutral defect is the lowest of its neutral state and its charged ones with their carriers given to the crystal, at the band's edge or self-trapped. Each charge has the lowest sites, shape and spin that were found for it, so a level may join states on unlike sites. Levels are thermodynamic. Stable charges, structures and unlabelled values are HSE06's. A level at or just beyond an edge is of a localised state, and may lie inside the real gap, above all where HSE06's is too narrow. Another functional's values are for the same charges, from its own valence band, and may lie outside its own gap. They're left out where no such state was obtained in it, or its lowest isn't counted. A state isn't counted if a carrier has over 30% of its weight spread on the far half of the atoms, so shallow, hydrogen-like levels are missing, and such a donor or acceptor shows as charged across the gap. Nor is one in which the host breaks down at an extreme charge, by joining its anions with more holes than the parts bring or by further atoms leaving their sites, though most that have a milder charge's shape do count, as do most pairs with v_O at +2. Such states weren't searched in full. A state's energy is its cell's less the perfect cell's, with its electrons exchanged at the valence band's top and no reservoir for its atoms. Its nearest atoms are in Å from its middle. An atom's moment is the spin in its share of the cell, which can be a neighbour's dangling bond's. A small v is a vacancy.", "notes_with_values_in_HSE06_unless_they_name_another_method": ["Some of these results are doubtful; see the notes after them."], "band_gap_eV": {"HSE06": 1.44, "r2SCAN": 1.0}, "binding_energies": {"at_fixed_charge": [{"reaction": "F_S(0) + Re_Mo(+1) → F_S–Re_Mo(+1)", "binding_eV": {"HSE06": 0.06, "r2SCAN": 0.09, "r2SCAN_in_the_large_cell": 0.11}}, {"reaction": "F_S(0) + Re_Mo(0) → F_S–Re_Mo(0)", "binding_eV": {"HSE06": 0.73, "r2SCAN": 0.74, "r2SCAN_in_the_large_cell": 0.73}}, {"reaction": "F_S(-1) + Re_Mo(0) → F_S–Re_Mo(-1)", "binding_eV": {"HSE06": 0.7, "r2SCAN": 0.66, "r2SCAN_in_the_large_cell": 0.64}}], "by_fermi_level_in_HSE06": [{"fermi_level": "the valence band's top", "reaction": "F_S(+1) + Re_Mo(+1) + e⁻ → F_S–Re_Mo(+1)", "binding_eV": {"HSE06": -0.5}}, {"fermi_level": "mid-gap", "reaction": "F_S(0) + Re_Mo(+1) + e⁻ → F_S–Re_Mo(0)", "binding_eV": {"HSE06": 0.44}}, {"fermi_level": "the conduction band's bottom", "reaction": "F_S(-1) + Re_Mo(0) → F_S–Re_Mo(-1)", "binding_eV": {"HSE06": 0.7}}], "between_neutral_defects_in_HSE06": {"binding_eV": {"HSE06": 0.73}, "with_their_carriers_in_the_crystal": []}}, "stable_charges_in_HSE06": [1, 0, -1], "charge_transition_levels": [{"transition": "(+1/0)", "above_valence_band_eV": {"HSE06": 0.34, "r2SCAN": 0.16, "r2SCAN_in_the_large_cell": 0.19}, "below_conduction_band_in_HSE06_eV": 1.1}, {"transition": "(0/-1)", "above_valence_band_eV": {"HSE06": 1.4, "r2SCAN": 1.13, "r2SCAN_in_the_large_cell": 1.13}, "below_conduction_band_in_HSE06_eV": 0.04}], "parts_alone": {"F_S": {"stable_charges_in_HSE06": [1, 0, -1], "charge_transition_levels": [{"transition": "(+1/0)", "above_valence_band_eV": {"HSE06": 0.56, "r2SCAN": 0.44, "r2SCAN_in_the_large_cell": 0.47}, "below_conduction_band_in_HSE06_eV": 0.88}, {"transition": "(0/-1)", "above_valence_band_eV": {"HSE06": 1.36, "r2SCAN": 1.05, "r2SCAN_in_the_large_cell": 1.04}, "below_conduction_band_in_HSE06_eV": 0.07}]}, "Re_Mo": {"stable_charges_in_HSE06": [1, 0], "charge_transition_levels": [{"transition": "(+1/0)", "above_valence_band_eV": {"HSE06": 1.01, "r2SCAN": 0.81, "r2SCAN_in_the_large_cell": 0.82}, "below_conduction_band_in_HSE06_eV": 0.43}], "levels_at_or_just_beyond_an_edge_in_HSE06": [{"transition": "(0/-1)", "above_valence_band_eV": {"HSE06": 1.45, "r2SCAN": 1.12, "r2SCAN_in_the_large_cell": 1.13}, "below_conduction_band_in_HSE06_eV": -0.01}]}}, "states": [{"method": "HSE06", "charge": 2, "stable_for_fermi_levels_eV": null, "net_spin_μB": 0, "structure": "One Re lies on a 6-fold site of Mo, with 1 F at 2.18 Å and 5 S at 2.35 to 2.36 Å. One F lies 0.33 Å from a 3-fold site of S, with 1 Re at 2.18 Å, 2 Mo at 2.22 Å and 1 S at 2.76 Å. Those two atoms are 2.18 Å apart.", "energy_eV": {"HSE06": -5813.055}, "of_which_Kumagai_Oba_correction_eV": 0.484}, {"method": "HSE06", "charge": 1, "stable_for_fermi_levels_eV": [0.0, 0.34], "net_spin_μB": 1, "structure": "One Re lies on a 6-fold site of Mo, with 5 S at 2.33 to 2.36 Å and 1 F at 2.71 Å. One F lies 0.38 Å from a 3-fold site of S, with 2 Mo at 2.13 Å and 1 Re at 2.71 Å. Those two atoms are 2.71 Å apart. Its largest moments, in μB, are 0.77 on Re.", "energy_eV": {"HSE06": -5813.454}, "of_which_Kumagai_Oba_correction_eV": 0.095, "nearest_atoms": ["Re 0.98 0.57 0.75", "F -0.98 -0.57 -0.75", "Mo -0.72 -2.22 0.57", "Mo -2.28 0.48 0.57", "S 2.51 -0.41 2.20", "S 0.90 2.38 2.20", "S -0.67 -0.39 2.10", "S 0.88 2.27 -0.88", "S 2.41 -0.37 -0.88", "S -2.30 -3.15 -0.94", "S -3.88 -0.41 -0.94", "Mo 4.06 0.51 0.63", "Mo 2.47 3.26 0.62", "Mo 2.44 -2.21 0.61", "Mo -0.70 3.22 0.61", "S 0.87 -3.12 -0.94", "S -2.27 2.31 -0.95"]}, {"method": "HSE06", "charge": 0, "stable_for_fermi_levels_eV": [0.34, 1.4], "net_spin_μB": 0, "structure": "One F lies 0.48 Å from a 3-fold site of S, with 2 Mo at 2.12 Å. One Re lies on a 6-fold site of Mo, with 5 S at 2.31 to 2.36 Å and 1 F at 2.94 Å. Those two atoms are 2.94 Å apart.", "energy_eV": {"HSE06": -5813.119}, "of_which_Kumagai_Oba_correction_eV": 0, "nearest_atoms": ["F 0.00 1.21 -0.83", "Re 0.00 -1.21 0.83", "Mo -1.54 1.67 0.55", "Mo 1.54 1.67 0.55", "S 0.00 0.71 2.10", "S 1.65 -2.04 2.23", "S -1.65 -2.03 2.23", "S 1.50 -1.95 -0.84", "S -1.50 -1.95 -0.84", "S 1.58 3.52 -0.94", "S -1.59 3.52 -0.94", "Mo 1.59 -3.83 0.66", "Mo -1.59 -3.83 0.66", "Mo 3.16 -1.08 0.62", "Mo -3.16 -1.08 0.62", "S -3.13 0.73 -0.95", "S 3.13 0.73 -0.95"]}, {"method": "HSE06", "charge": -1, "stable_for_fermi_levels_eV": [1.4, 1.44], "net_spin_μB": 1, "structure": "One F lies 0.50 Å from a 3-fold site of S, with 2 Mo at 2.06 to 2.39 Å. One Re lies on a 6-fold site of Mo, with 5 S at 2.31 to 2.36 Å and 1 F at 2.98 Å. Those two atoms are 2.98 Å apart. Its largest moments, in μB, are 0.73 on Mo and 0.12 on Mo.", "energy_eV": {"HSE06": -5811.724}, "of_which_Kumagai_Oba_correction_eV": 0.192, "nearest_atoms": ["F 1.10 -0.53 -0.86", "Re -1.10 0.53 0.86", "Mo 2.20 0.45 0.57", "S 0.58 -0.42 2.14", "S -2.63 -0.48 2.27", "S -0.97 2.37 2.26", "S -0.98 2.20 -0.80", "S -2.48 -0.42 -0.80", "Mo 0.54 -2.27 0.68", "S 3.83 -0.44 -0.90", "S 2.16 -3.16 -0.86", "S 2.17 2.30 -0.92", "Mo -4.16 0.46 0.70", "Mo -2.56 3.23 0.69", "Mo 0.60 3.20 0.65", "Mo -2.58 -2.28 0.67", "S -1.00 -3.15 -0.90"], "next_state_found": {"method": "HSE06", "higher_by_eV": {"HSE06": 0.08}, "net_spin_μB": 1, "structure": "One F lies 0.47 Å from a 3-fold site of S, with 2 Mo at 2.12 to 2.16 Å and 1 S at 2.75 Å. One Re lies on a 6-fold site of Mo, with 5 S at 2.31 to 2.37 Å. Those two atoms are 3.01 Å apart. Its largest moments, in μB, are 0.67 on Mo."}}, {"method": "HSE06", "charge": -2, "stable_for_fermi_levels_eV": null, "net_spin_μB": 0, "structure": "One F lies 0.51 Å from a 3-fold site of S, with 2 Mo at 2.14 to 2.15 Å and 2 S at 2.77 to 2.78 Å. One Re lies on a 6-fold site of Mo, with 5 S at 2.32 to 2.37 Å. Those two atoms are 3.11 Å apart. Of the host's other atoms, these have drawn together: Mo–Mo from 3.17 to 2.65 Å.", "energy_eV": {"HSE06": -5809.925}, "of_which_Kumagai_Oba_correction_eV": 0.61}], "search": {"charges_tried": [-4, -3, -2, -1, 0, 1, 2, 3, 4], "r2SCAN_relaxations_in_the_small_cell": 296, "r2SCAN_relaxations_in_the_main_cell": 30, "HSE06_relaxations": 8}, "host_crystal": {"lattice": "measured (Physical Review B 65, 0921051, 2002), with the atoms relaxed in r²SCAN", "primitive_cell_Å": ["3.1690 0.0000 0.0000", "-1.5845 2.7444 0.0000", "0.0000 0.0000 12.3240"], "atoms_Å": ["Mo 0.0000 1.8296 3.0810", "Mo 1.5845 0.9148 9.2430", "S 0.0000 1.8296 7.6898", "S 1.5845 0.9148 4.6342", "S 1.5845 0.9148 1.5278", "S 0.0000 1.8296 10.7962"], "static_permittivity_in_r2SCAN_xx_yy_zz": [14.9, 14.9, 6.0], "supercells": {"small": {"atoms": 72, "nearest_image_Å": 11}, "main": {"atoms": 120, "nearest_image_Å": 12.7, "matrix": [[4, 0, 0], [0, -1, -1], [3, 5, 0]], "k_point": [0.23, 0.27, 0.25]}, "large": {"atoms": 240, "nearest_image_Å": 17.6}}}, "notes_on_the_results": {"notes_with_values_in_HSE06_unless_they_name_another_method": ["HSE06's donor level of Re_Mo is probably too deep, since a review's effective-mass estimate (Krasheninnikov and others, Beilstein J. Nanotechnol. 17, 454) is 0.1 to 0.2 eV for the ionisation of such dopants in bulk crystals like MoS₂."]}, "run_times": ["search of many r²SCAN relaxations, four at a time, in the small cell, 13 runs (72 atoms): 644 to 1,921 s each on 16 vCPUs (AMD EPYC).", "r²SCAN relaxation, in the main cell, 37 runs: 49 to 483 s each on 8 vCPUs (AMD EPYC, Intel Xeon).", "HSE06 band edges, in the primitive cell (6 atoms): 14 s on 32 vCPUs (AMD EPYC).", "r²SCAN band edges, in the primitive cell, 2 runs (6 atoms): 10 s each on 32 vCPUs (AMD EPYC).", "HSE06 relaxation, in the main cell, 9 runs: 6 to 26 s each on one H100.", "r²SCAN relaxation, in the large cell: 50 s on 32 vCPUs (AMD EPYC).", "r²SCAN relaxation, in the large cell, 4 runs: 5 to 12 s each on one H100."]}